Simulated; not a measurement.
{"material": "amorphous Al₅₇Y₂₃Si₂₀ oxynitride with 10% N", "family": "silicate glasses and oxynitrides", "design": {"base": "Al", "second": "Y", "second_percent": 23, "third": "Si", "third_percent": 20, "fourth": null, "fourth_percent": 0, "nitrogen": 10}, "nominal_atomic_percent": {"Al": 22.58, "N": 6.04, "O": 54.34, "Si": 7.92, "Y": 9.11}, "method": "One cell of this glass, which learned potentials quenched from the melt and DFT then relaxed. One cell's values scatter about the glass's. Springs kept the hot anions from pairing. So fast a quench leaves more disorder than a real glass has, and the composition may really crystallise or unmix. VASP then calculated the cells in r²SCAN+rVV10 at one k-point, without spin. A cell counts as relaxed if no force is over 0.15 eV/Å. A learned potential proposes how the ions follow a strain or a field, and directions in which it slides are pinned. That can leave one cell's modulus a fifth too high. The moduli are Voigt's averages, an upper bound. Neighbours are counted within 1.32 times the cation's usual distance to its three nearest anions, and their means are over the cations. The mean bond length averages each kind of bond's median. The formation energy is from the elements' crystals and molecules, whose runs had their own cutoff and k-meshes, with no correction. The electrons' responses are plain r²SCAN's. The spectrum is of independent electrons on a finer mesh, with the empty bands raised by HSE06's shift. Tauc's line is fitted where α is 30,000 to 200,000 per cm, and no gap is given where it ends well below the cells' lowest transitions. The index is at 633 nm, from ε∞ in a finite field, with that spectrum's dispersion.", "check_against_measurements": {"summary": "Against measurements on dense films and bulk glasses of oxides and oxynitrides, this method's mean error, and its root-mean-square error in a change, were: density 1% low and 5% (45 cases); Young's modulus 18% low and 21% (29 cases); index 1% high and 3% (34 cases); dielectric constant κ 3% low and 37% (76 cases); Tauc gap 13% low and 23% (31 cases, and 1 with no value). Over amorphous materials of all sorts, they were 1% high and 2% for 50 bond lengths, and 1% high and 13% for 53 coordination numbers. No formation energy or thermal conductivity was compared.", "properties": {"density": {"bar": "met", "least_change_taken_as_resolved": "12%"}, "Young's modulus": {"bar": "missed, with an error in a change of 21% (23% among films), against a bar of 11% and 64% for predicting no change", "least_change_taken_as_resolved": "26%"}, "refractive index": {"bar": "missed, with an error in a change of 4.1% among films, against a bar of 3.5% and 19% for predicting no change", "least_change_taken_as_resolved": "7%"}, "dielectric constant κ": {"bar": "missed, with an error in a change of 37% (45% among films), against a bar of 15% and 90% for predicting no change", "least_change_taken_as_resolved": "45%"}, "Tauc gap": {"bar": "missed, with an error in a change of 23%, against a bar of 9% and 39% for predicting no change", "least_change_taken_as_resolved": "26%"}, "mean bond length": {"bar": "missed, with an error in a change of 2.7% among films, against a bar of 2% and 22% for predicting no change", "least_change_taken_as_resolved": "4%"}, "mean coordination number": {"bar": "missed, with an error in a change of 13% (15% among films), against a bar of 10% and 69% for predicting no change", "least_change_taken_as_resolved": "17%"}}}, "atoms_in_the_cell": {"Al": 23, "N": 6, "O": 55, "Si": 8, "Y": 9}, "density_g_per_cm3": 3.458, "youngs_modulus_gpa": 111.387, "mean_coordination": 4.65, "mean_bond_length_angstrom": 1.936, "formation_energy_ev_per_atom": -3.101, "static_dielectric_constant": 9.566, "refractive_index": 1.747, "tauc_gap_ev": 5.716, "bulk_modulus_gpa": 82.024, "shear_modulus_gpa": 43.727, "electronic_dielectric_constant": 2.993, "hse06_gap_between_levels_at_gamma_ev": 4.803, "failures": [], "structure_from_the_learned_potential": {"cubic_cell_side_angstrom": 10.79, "positions_angstrom": {"Al": [[3.232, 8.091, 2.906], [6.602, 5.643, 10.455], [10.595, 4.976, 10.325], [2.66, 8.984, 8.608], [3.248, 10.693, 4.263], [4.099, 5.866, 3.536], [6.138, 4.117, 2.222], [9.186, 7.35, 0.621], [1.461, 0.454, 6.779], [8.92, 3.453, 1.129], [7.525, 8.375, 5.37], [5.656, 9.523, 3.23], [1.328, 1.958, 3.761], [5.916, 2.997, 5.069], [4.619, 8.394, 5.783], [5.257, 2.631, 10.528], [7.185, 6.755, 2.72], [0.682, 10.457, 10.025], [4.807, 4.492, 8.36], [3.764, 2.497, 2.467], [0.451, 2.198, 0.983], [6.063, 0.316, 5.845], [7.862, 0.338, 3.959]], "N": [[1.129, 9.924, 8.295], [5.699, 0.224, 7.763], [3.021, 6.438, 2.124], [5.758, 4.221, 0.485], [4.659, 2.685, 8.767], [4.836, 10.012, 4.896]], "O": [[9.309, 0.327, 3.08], [3.77, 0.836, 2.909], [5.51, 7.036, 10.095], [9.817, 3.93, 6.671], [9.734, 10.308, 10.063], [6.474, 5.038, 8.722], [2.121, 0.979, 5.075], [2.281, 9.453, 3.41], [2.278, 6.188, 6.865], [9.49, 1.865, 0.625], [7.179, 4.012, 5.732], [1.279, 9.564, 0.651], [0.144, 7.49, 3.307], [6.743, 10.726, 2.619], [8.858, 7.761, 9.708], [10.674, 5.4, 4.624], [0.973, 1.055, 2.294], [3.902, 2.106, 0.733], [7.386, 9.945, 9.391], [7.562, 10.122, 5.391], [3.767, 8.612, 7.296], [2.044, 7.393, 9.177], [2.238, 3.226, 2.897], [4.399, 4.64, 6.645], [10.318, 3.679, 2.235], [7.934, 1.714, 8.264], [0.48, 5.286, 8.734], [3.384, 4.912, 9.332], [8.594, 6.052, 3.483], [2.963, 0.996, 7.677], [9.252, 9.386, 7.62], [9.129, 8.852, 1.5], [0.489, 1.828, 7.416], [10.59, 6.267, 0.722], [0.1, 2.626, 4.835], [8.9, 4.373, 10.341], [1.86, 3.706, 6.624], [0.215, 7.537, 7.29], [3.805, 9.393, 9.88], [1.387, 1.235, 10.429], [9.123, 7.716, 5.343], [6.802, 8.177, 3.679], [2.946, 5.026, 4.544], [6.219, 7.988, 6.499], [4.489, 8.999, 2.02], [6.99, 1.599, 4.798], [6.439, 1.243, 10.417], [7.6, 6.511, 1.0], [5.095, 3.267, 3.419], [0.453, 9.969, 5.872], [7.732, 3.48, 2.434], [0.946, 3.714, 0.062], [4.895, 1.921, 6.062], [5.812, 5.684, 3.029], [4.072, 7.44, 4.399]], "Si": [[2.89, 4.903, 6.132], [8.891, 9.261, 9.176], [6.876, 0.73, 8.909], [9.873, 6.776, 4.282], [0.027, 9.138, 7.178], [1.229, 6.532, 8.04], [4.5, 1.473, 7.61], [0.343, 3.069, 6.395]], "Y": [[0.146, 9.635, 2.67], [8.056, 3.782, 7.86], [2.178, 2.93, 9.113], [5.586, 8.663, 8.639], [1.054, 5.295, 2.633], [3.501, 6.584, 10.699], [8.277, 0.099, 1.04], [3.162, 10.646, 0.963], [9.026, 3.9, 4.319]]}}, "structure_relaxed_by_dft": {"cubic_cell_side_angstrom": 10.781, "positions_angstrom": {"Al": [[3.218, 8.074, 2.927], [6.566, 5.648, 10.464], [10.604, 4.964, 10.315], [2.654, 8.98, 8.58], [3.246, 10.683, 4.267], [4.111, 5.853, 3.533], [6.153, 4.102, 2.224], [9.174, 7.336, 0.606], [1.464, 0.457, 6.78], [8.905, 3.432, 1.123], [7.526, 8.379, 5.372], [5.651, 9.511, 3.22], [1.33, 1.95, 3.762], [5.909, 3.002, 5.056], [4.626, 8.38, 5.779], [5.263, 2.612, 10.521], [7.19, 6.752, 2.72], [0.675, 10.451, 10.016], [4.799, 4.521, 8.38], [3.763, 2.493, 2.455], [0.452, 2.208, 1.01], [6.057, 0.328, 5.832], [7.86, 0.352, 3.952]], "N": [[1.116, 9.917, 8.276], [5.692, 0.233, 7.745], [3.018, 6.429, 2.134], [5.805, 4.18, 0.482], [4.669, 2.703, 8.757], [4.839, 10.0, 4.89]], "O": [[9.308, 0.321, 3.075], [3.764, 0.836, 2.912], [5.488, 7.045, 10.13], [9.812, 3.927, 6.669], [9.725, 10.282, 10.05], [6.462, 5.08, 8.727], [2.127, 0.984, 5.084], [2.27, 9.436, 3.439], [2.242, 6.194, 6.816], [9.485, 1.845, 0.62], [7.17, 4.019, 5.72], [1.277, 9.542, 0.642], [0.153, 7.484, 3.304], [6.736, 10.719, 2.616], [8.834, 7.741, 9.679], [10.673, 5.386, 4.623], [0.981, 1.039, 2.295], [3.89, 2.107, 0.72], [7.377, 9.933, 9.364], [7.554, 10.124, 5.381], [3.768, 8.597, 7.285], [2.018, 7.399, 9.134], [2.229, 3.212, 2.875], [4.392, 4.666, 6.67], [10.327, 3.646, 2.214], [7.919, 1.75, 8.271], [0.488, 5.264, 8.719], [3.382, 4.946, 9.352], [8.597, 6.041, 3.475], [2.968, 0.991, 7.679], [9.233, 9.395, 7.595], [9.106, 8.83, 1.5], [0.496, 1.828, 7.422], [10.587, 6.266, 0.708], [0.107, 2.623, 4.832], [8.923, 4.349, 10.331], [1.868, 3.7, 6.628], [0.174, 7.525, 7.281], [3.788, 9.364, 9.871], [1.383, 1.233, 10.425], [9.117, 7.707, 5.34], [6.8, 8.171, 3.681], [2.967, 4.993, 4.535], [6.225, 7.989, 6.505], [4.465, 8.989, 2.029], [6.979, 1.606, 4.786], [6.418, 1.208, 10.408], [7.591, 6.502, 0.995], [5.091, 3.263, 3.409], [0.46, 9.963, 5.853], [7.742, 3.457, 2.455], [0.966, 3.713, 0.07], [4.885, 1.931, 6.047], [5.819, 5.675, 3.016], [4.077, 7.418, 4.41]], "Si": [[2.891, 4.899, 6.126], [8.879, 9.248, 9.153], [6.868, 0.734, 8.888], [9.874, 6.765, 4.279], [0.017, 9.132, 7.155], [1.209, 6.522, 8.011], [4.499, 1.493, 7.602], [0.348, 3.066, 6.396]], "Y": [[0.141, 9.621, 2.668], [8.055, 3.831, 7.867], [2.183, 2.937, 9.123], [5.583, 8.64, 8.648], [1.062, 5.286, 2.637], [3.452, 6.659, 10.703], [8.263, 0.089, 1.027], [3.148, 10.646, 0.957], [9.018, 3.883, 4.331]]}}, "run_times": ["melt and quench on the learned potential PET-MAD-S 1.6 (with VASP's single points, to correct its pressure), 6 runs (101 atoms): 5,974 to 10,337 s each on 4 vCPUs (AMD EPYC).", "r²SCAN+rVV10 relaxation in VASP, 6 runs (101 atoms): 257 to 707 s each on 16 vCPUs (AMD EPYC, Intel Xeon).", "r²SCAN response to a field in VASP, 4 runs (101 atoms): 917 to 1,513 s each on 16 vCPUs (AMD EPYC, Intel Xeon).", "r²SCAN+rVV10 force constants in VASP, 4 runs (101 atoms): 419 to 856 s each on 16 vCPUs (AMD EPYC, Intel Xeon).", "r²SCAN+rVV10 elastic constants in VASP, 6 runs (101 atoms): 829 to 1,593 s each on 16 vCPUs (AMD EPYC, Intel Xeon).", "HSE06 levels in VASP, 4 runs (101 atoms): 147 to 247 s each on 16 vCPUs (AMD EPYC, Intel Xeon).", "r²SCAN optical spectrum in VASP, 4 runs (101 atoms): 618 to 956 s each on 16 vCPUs (AMD EPYC)."]}